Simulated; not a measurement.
{"formula": "C6H6LiNO4", "space_group": "P2_1/c", "property": "band gap under pressure", "method": {"name": "r²SCAN+rVV10, from cells of slightly less and more volume with the shape and atoms relaxed, at 0 K", "program": "dft", "known_error": "In our tests of r²SCAN on nine mostly stiff crystals without moments, the gap's dE/d ln V was on average 1.0 eV from the measured one and its dE/dP 7 meV per GPa, though a soft crystal's error per GPa can be many times that."}, "notes": ["Its molecules, chains or layers are only weakly bound to one another, so the modulus, and any slope per GPa, is rough.", "The remaining notes are on the crystal's structure and ground state.", "The gap in r²SCAN+rVV10 is typically 20 to 30% too narrow, by our tests."], "structure": {"cell": {"a": 8.541, "b": 9.93, "c": 7.865, "beta": 89.1}, "sites": [["Li", "4e", 0.0888, 0.1005, 0.0591], ["C", "4e", 0.0506, 0.6518, 0.772], ["C", "4e", 0.1701, 0.6086, 0.8992], ["C", "4e", 0.1883, 0.0268, 0.4401], ["C", "4e", 0.2618, 0.7024, 0.9841], ["C", "4e", 0.2903, 0.0648, 0.5645], ["C", "4e", 0.367, 0.6607, 0.1042], ["O", "4e", 0.0116, 0.2355, 0.2064], ["O", "4e", 0.0201, 0.571, 0.6532], ["O", "4e", 0.3139, 0.1107, 0.0375], ["O", "4e", 0.4735, 0.012, 0.7635], ["N", "4e", 0.3778, 0.5283, 0.1453], ["H", "4e", 0.1204, 0.1044, 0.3779], ["H", "4e", 0.2509, 0.6908, 0.4584], ["H", "4e", 0.3079, 0.168, 0.6039], ["H", "4e", 0.3669, 0.0817, 0.9319], ["H", "4e", 0.383, 0.077, 0.1262], ["H", "4e", 0.4427, 0.7276, 0.1739]], "relaxed_in": "r²SCAN+rVV10", "starting_structure": "a measured one from the Crystallography Open Database"}, "values": {"gap_slope_with_pressure_meV_per_GPa": -91.2, "gap_slope_with_log_volume_eV": 2.06, "least_direct_gap_slope_with_log_volume_eV": 1.68, "hydrostatic_bulk_modulus_GPa": 22.6}, "ground_state": {"method": "r²SCAN+rVV10", "program": "dft", "energy_above_hull_meV_per_atom": 256, "band_gap_eV": 2.98, "magnetic_order": "none"}, "notes_on_the_results": {"notes": ["With 2% less and more volume (steps of 0.02 in ln V), and the shape and atoms relaxed, the pressure changes by +0.48 and −0.43 GPa, which is a bulk modulus of 22.6 GPa. Each 1% of volume changes a by 0.54%, b by 0.23% and c by 0.23%, and the angles too.", "The r²SCAN+rVV10 gap changes by −42 meV when squeezed and by +40 meV when stretched, so dE/d ln V is 2.06 eV and dE/dP is −91.2 meV per GPa.", "The least direct gap changes by −35 meV when squeezed and by +32 meV when stretched, so its dE/d ln V is 1.68 eV and its dE/dP is −74.1 meV per GPa."]}, "run_times": {"this_property": ["r²SCAN+rVV10 relaxation in a fixed cell, 9 runs (72 atoms, 60 k-points): from 24 s (1 step) to 63 s (9 steps) on 16 vCPUs (AMD EPYC), summing to 7.3 min.", "r²SCAN+rVV10 single point with band energies, 3 runs (72 atoms, 16 k-points, bands at 52 k-points): 14 to 23 s each on 16 vCPUs (AMD EPYC), summing to 57 s.", "Together these used 2.2 vCPU-hours."]}}